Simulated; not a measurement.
{"material": "amorphous Al₆₆Si₃₄ oxide", "nominal_atomic_percent": {"Al": 24.72, "O": 62.55, "Si": 12.73}, "how_its_cells_were_made": "The learned potential PET-MAD-S 1.6 cooled 6 melts of about 98 atoms (starting temperature 3600 to 4100 K) at 80 to 91 K/ps, with its pressure corrected to DFT's, to 45% of their starting temperature, and then to 300 K in a few ps. VASP, in r²SCAN+rVV10 without spin, then relaxed each glass's atoms and volume at 0 K. Springs kept the hot anions from pairing. So fast a quench leaves more disorder than a real glass has, and the composition may really crystallise or unmix.", "cell": "Number 2 of 6. One cell's values scatter about the glass's.", "atoms_in_the_cell": {"Al": 26, "O": 65, "Si": 13}, "structure": {"method": "A learned potential's quench, last relaxed in r²SCAN+rVV10 by our DFT code.", "cubic_cell_side_angstrom": 10.597, "positions_angstrom": {"Al": [[3.16, 1.0, 0.41], [4.74, 1.96, 3.03], [0.03, 3.66, 8.17], [1.57, 1.14, 6.9], [5.13, 2.82, 9.26], [0.81, 6.29, 8.37], [4.21, 2.17, 5.95], [7.86, 9.21, 2.19], [10.49, 4.93, 0.45], [7.16, 4.38, 10.48], [2.05, 1.35, 3.48], [3.56, 8.92, 4.99], [7.82, 1.32, 4.31], [8.39, 9.41, 5.29], [5.02, 4.72, 1.54], [6.19, 7.39, 4.11], [8.41, 2.31, 8.88], [7.27, 1.37, 1.18], [2.53, 9.27, 2.42], [5.04, 9.7, 1.94], [7.61, 4.77, 7.18], [4.33, 5.81, 5.44], [6.8, 9.28, 9.88], [9.83, 10.12, 7.73], [9.34, 6.89, 4.07], [4.35, 0.23, 8.07]], "O": [[3.42, 9.31, 8.96], [1.17, 10.1, 7.52], [6.63, 2.24, 8.3], [1.69, 1.03, 10.15], [3.59, 9.59, 6.67], [6.16, 10.22, 8.45], [7.84, 7.79, 4.68], [2.67, 7.55, 0.1], [10.1, 0.9, 1.09], [10.54, 6.28, 5.1], [10.06, 7.27, 8.7], [7.5, 10.25, 0.67], [7.37, 0.18, 5.83], [8.58, 5.8, 2.94], [3.94, 9.72, 3.45], [4.61, 3.84, 5.49], [0.84, 3.83, 4.85], [9.15, 2.14, 5.09], [8.72, 5.34, 0.26], [1.82, 8.75, 5.11], [4.36, 1.27, 9.67], [1.29, 10.26, 3.14], [6.25, 2.18, 4.31], [2.61, 5.76, 5.3], [10.17, 2.25, 9.38], [10.29, 3.5, 1.32], [5.29, 8.79, 0.16], [3.63, 1.63, 4.38], [0.61, 4.83, 9.45], [0.35, 2.05, 3.3], [8.85, 3.82, 8.03], [10.16, 8.35, 3.49], [4.2, 4.12, 8.54], [2.02, 7.45, 7.81], [8.18, 6.37, 7.06], [0.34, 2.37, 6.95], [7.54, 7.9, 9.21], [5.49, 3.61, 0.22], [10.11, 10.2, 9.45], [0.84, 6.07, 1.29], [3.5, 5.45, 1.46], [10.09, 10.0, 5.44], [8.75, 8.86, 7.11], [8.13, 10.26, 3.57], [3.15, 1.6, 7.32], [5.25, 3.67, 2.9], [0.81, 5.02, 7.13], [6.2, 8.56, 2.7], [5.32, 1.04, 6.72], [6.62, 4.95, 8.82], [8.48, 0.8, 7.9], [1.34, 1.22, 5.18], [5.68, 0.86, 1.94], [7.2, 4.11, 5.64], [3.12, 1.81, 2.01], [4.64, 6.76, 9.32], [5.21, 5.99, 6.93], [8.35, 7.81, 1.31], [5.76, 5.63, 4.18], [2.49, 7.59, 2.64], [7.76, 2.6, 10.56], [6.55, 5.63, 1.2], [4.69, 7.63, 5.0], [8.31, 2.01, 2.51], [3.39, 9.97, 1.08]], "Si": [[6.0, 3.92, 4.54], [0.51, 9.32, 4.35], [1.1, 5.28, 5.52], [4.0, 8.08, 9.99], [0.11, 2.4, 5.1], [2.38, 8.97, 7.63], [6.86, 0.74, 7.34], [5.06, 5.49, 8.41], [8.07, 6.26, 1.49], [2.34, 6.57, 1.41], [9.91, 2.19, 2.06], [8.6, 7.51, 8.07], [0.11, 0.9, 10.17]]}}, "density": {"method": "The volume that VASP's r²SCAN+rVV10 gave after the learned potential's quench.", "known_error": "It was 4% from the measured density (root mean square) in 45 oxide glasses and dense films.", "g_per_cm3": 2.94}, "thermal_conductivity": {"method": "Calculated by the harmonic theory of Allen and Feldman, in r²SCAN+rVV10 without spin, by our plane-wave PAW DFT code. That relaxed the cell's atoms again at its volume, to 0.003 eV/Å, and found its force constants by perturbation theory, at 500 eV and Γ. They were interpolated to 4×4×4 wavevectors, with the long-ranged forces of the Born charges. A mode's diffusivity sums its couplings to the others by the heat flux, and we gave that sum's delta function a Gaussian's standard deviation of 1.5 meV, which is four spacings of the lower half of the modes. The modes have Bose–Einstein statistics, and the structure is frozen at every temperature. Anharmonicity, the long free paths of sound waves, any electrons' heat and a film's interfaces are left out.", "known_error": "It usually reads low, and it failed its check on films. For about 55 bulk oxide glasses at room temperature, it gave a median 0.8 of the measured value, and 0.65 to 1.1 for eight in ten. About a quarter of those were measured as diffusivities, which we multiplied by our own heat capacities. For 19 oxide and nitride films the median was 0.8 too, but that range was 0.5 to 1.6, and it predicted the changes between one laboratory's films no better than assuming none. In–Zn and In–Ga–Zn oxides read 0.45 to 0.75, and no oxide of Hf or Zr could be checked. Other temperatures are nearly unchecked, and the cold values can be much lower still, as Si₃N₄'s was at 100 K.", "at_300_k_w_per_m_k": 1.25, "along_x_y_and_z_at_300_k_w_per_m_k": [1.27, 1.27, 1.22], "by_temperature_w_per_m_k": {"100 K": 0.505, "150 K": 0.773, "200 K": 0.981, "250 K": 1.14, "300 K": 1.25, "400 K": 1.41, "500 K": 1.5, "600 K": 1.56}}, "dielectric_response": {"method": "Perturbation theory in r²SCAN+rVV10 by our DFT code, on a shifted 2×2×2 mesh, with the ions' part from the harmonic modes at Γ. One soft mode can dominate that part in a cell.", "known_error": "These weren't themselves checked against measurements. In 356 oxide cells both constants were a median 2% above those of a method in VASP, whose static constant erred by about 25% against measured oxides. That one was 1.6 to 1.8 times too high for five of nine films with much La or Zr, and only 0.4 to 0.6 of the four highest measured constants, those of Nb₂O₅, SrTa₂O₆, LaLuO₃ and a bismuth borate.", "electronic_dielectric_constant": 2.65, "static_dielectric_constant": 8.25, "mean_born_charges_e": {"Al": 2.78, "O": -1.76, "Si": 3.26}}, "run_times": ["r²SCAN+rVV10 relaxation, perturbation theory with a field and Allen–Feldman sums in our DFT code (104 atoms): 354 s on 16 vCPUs (AMD EPYC)."]}